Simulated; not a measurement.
{"formula": "PtAs2", "space_group": "Pa-3", "property": "a first look at the mean thermal expansion and, from orthorhombic up, each axis's", "method": {"name": "quasi-harmonic phonons in a learned potential, starting from the crystal as relaxed in r²SCAN", "program": "the learned potential PET-MAD", "settings": {"potential": "PET-MAD"}, "run_in": "PET-MAD", "by_quantity": ["bulk modulus: PET-MAD, Reuss's bound at 300 K, on a structure that the potential relaxed and DFT didn't", "Grüneisen parameter, linear thermal expansion: PET-MAD, quasi-harmonic to first order, on a structure that the potential relaxed and DFT didn't, at 300 K", "heat capacity: PET-MAD, quasi-harmonic to first order, at constant pressure, on a structure that the potential relaxed and DFT didn't, at 300 K", "mean linear thermal expansion: PET-MAD, quasi-harmonic to first order, on a structure that the potential relaxed and DFT didn't"], "in_general": "The potential, not DFT, relaxes the crystal, whose phonons are calculated with it pulled and pushed. Grüneisen's relation gives the expansion, at the volume of 0 K. A potential's phonons can change erratically with strain. Which axis expands most is often wrong. The potential gives the forces and stresses. Our own scripts relax the crystal and take its compliance and force constants by finite differences, phonopy interpolates those, and the scripts sum over the modes.", "caveats": ["This first-order formula was chosen here over the full quasi-harmonic one because it matched measured expansions better, and this crystal may have been among those compared."]}, "structure": {"cell": {"a": 6.009}, "sites": [["Pt", "4a", 0, 0, 0], ["As", "8c", 0.384, 0.384, 0.384]], "relaxed_in": "r²SCAN", "starting_structure": "a measured one from the Crystallography Open Database"}, "values": {"mean_linear_thermal_expansion_at_300_K_by_a_learned_potential_in_10⁻⁶/K": 8.0, "mean_linear_thermal_expansion_from_300_to_1000_K_by_a_learned_potential_in_10⁻⁶/K": 8.5, "mean_Grüneisen_parameter_at_300_K_by_a_learned_potential": 1.47, "thermal_pressure_coefficient_at_300_K_by_a_learned_potential_in_MPa/K": 3.12, "Reuss_bulk_modulus_at_300_K_by_a_learned_potential_in_GPa": "126.5 (and 131.5 at 0 K without vibrations)", "heat_capacity_at_constant_pressure_at_300_K_by_a_learned_potential_in_J/(K·mol_of_atoms)": 23.6, "thermal_expansion_along_a_at_300_K_by_a_learned_potential_in_10⁻⁶/K": 8.0, "thermal_expansion_along_b_at_300_K_by_a_learned_potential_in_10⁻⁶/K": 8.0, "thermal_expansion_along_c_at_300_K_by_a_learned_potential_in_10⁻⁶/K": 8.0}, "notes_on_the_results": {"notes": ["Thermal expansion, quasi-harmonic to first order, in the learned potential PET-MAD, which learned r²SCAN. The potential itself relaxed the crystal, to 18.19 Å³ per atom, and every value here is for that structure, which DFT didn't relax. The phonons are on a dense mesh, with the crystal pulled and pushed a little. It leaves out electrons, spins, defects, melting and other changes of phase, and any anharmonicity beyond the modes' shift with strain.", "At 300 K the mean linear coefficient is 8.0 × 10⁻⁶/K. The mean coefficient is 4.8 at 100 K, 7.4 at 200 K, 8.3 at 400 K, 8.4 at 500 K, 8.5 at 700 K, 8.6 at 1000 K and 8.6 at 1300 K, and averages 8.5 from 300 to 1000 K. The modes and the stiffness are kept as at 0 K, so a real crystal's coefficient usually rises further when hot.", "At 300 K the coefficient is the mean Grüneisen parameter, 1.47, times the heat capacity, 2.12 J/(K cm³), over three times the bulk modulus, 129.4 GPa by Reuss's bound, all at the volume that zero-point motion gives at 0 K. The first two multiply to the thermal pressure coefficient, by which the pressure rises at fixed volume: 3.12 MPa/K.", "The lowest third of the modes, at 105 cm⁻¹ on average and with 69% of their kinetic energy on Pt, have a Grüneisen parameter of 1.05, and add 2.0 × 10⁻⁶/K to the mean coefficient. For the middle third (187 cm⁻¹, 79% on As) those are 1.77 and 3.2, and for the highest (246 cm⁻¹, 90% on As) 1.63 and 2.8.", "Zero-point motion changes the static crystal's volume by +0.35%, and warming to 300 K by a further +0.48%. That takes the bulk modulus from the static crystal's 131.5 GPa to 126.5. The heat capacity at 300 K is 23.3 J/(K·mol of atoms) at constant volume, and 23.6 at constant pressure."]}, "run_times": {"this_calculation": ["The learned potential PET-MAD, relaxation (12 atoms): 15 s on 4 vCPUs (AMD EPYC).", "The learned potential PET-MAD, relaxation, and quasi-harmonic phonons in supercells (12-atom unit cell): 97 s on 4 vCPUs (AMD EPYC).", "Together these used 7.5 vCPU-minutes."]}}